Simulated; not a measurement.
{"series": "Knocking atoms off bare In₀.₅Ga₀.₅As(110), along the normal", "what_changes": "the kicked atoms", "about": "These values are gathered from the members' own records, and the series may have further members that aren't given here. A pair of members is compared in the methods that have both. The methods disagree on it if two put it in opposite orders, each by more than any stated margin, and it's otherwise too close to tell if one is within that margin. Signs are counted likewise. A percentage is null where the mean size is within the margin. Agreement between methods doesn't show that they're right.", "quantities": [{"quantity": "the least kick that takes it off, in eV", "methods_and_checks": ["Molecular dynamics in r²SCAN in VASP, on few k-points, with each threshold found to within 3%. Where surfaces are compared, each has one site, chosen for its few bonds to the host, and beside a foreign atom if any is. It needn't be the easiest site. A group's atoms all get the same velocity, and the threshold for a recoil of just one of them could be quite different. A sample was searched again in other functionals. Three thresholds in r²SCAN were checked against electron-beam damage. A threshold's largest part is the energy to free an atom, which was checked by 24 elements' cohesive energies, without zero-point or spin–orbit terms. In r²SCAN those are a mean of 0.36 eV (6%) off, and the differences between elements 0.51 eV (25%), of which 94% have the right sign. The three thresholds meet the marks that were set beforehand, and those differences miss theirs, of 20%. Neither check has a surface of this sort, so it's unchecked."], "members": [{"member": "As from atom 48, with 3 bonds to Ga and In", "note": "After a weaker kick it comes back while moving fast sideways, and might then bounce off.", "r²SCAN": 7.39}, {"member": "As from atom 57, with 3 bonds to Ga and In", "r²SCAN": 6.87}, {"member": "Ga from atom 54, with 3 bonds to As", "r²SCAN": 6.37}, {"member": "In from atom 51, with 3 bonds to As", "r²SCAN": 5.84}]}, {"quantity": "the frozen removal energy, in eV", "methods_and_checks": ["In VASP, on few k-points. The energy to take the kicked atoms far away with every atom frozen, theirs and the slab's, as single points on the r²SCAN structure. The slab and the free atoms are each neutral, and each the lowest that a few starting spins led to. The other methods start from r²SCAN's electronic states, and only rVV10 has long-range dispersion. Nothing relaxes, so it's more than a desorption energy. It can't be measured."], "members": [{"member": "As from atom 48, with 3 bonds to Ga and In", "r²SCAN": 5.51, "r²SCAN+rVV10": 5.68, "PBEsol": 5.71, "RPBE": 4.75, "HSE06": 5.45}, {"member": "As from atom 57, with 3 bonds to Ga and In", "r²SCAN": 5.22, "r²SCAN+rVV10": 5.38, "PBEsol": 5.47, "RPBE": 4.52, "HSE06": 5.16}, {"member": "Ga from atom 54, with 3 bonds to As", "r²SCAN": 5.85, "r²SCAN+rVV10": 6.04, "PBEsol": 6.08, "RPBE": 4.95, "HSE06": 5.82}, {"member": "In from atom 51, with 3 bonds to As", "r²SCAN": 5.33, "r²SCAN+rVV10": 5.56, "PBEsol": 5.65, "RPBE": 4.43, "HSE06": 5.3}], "agreement": {"margin": 0.1, "all methods": {"on_each_member's_sign": {"agree": 4, "disagree": 0}, "on_each_pair's_order": {"agree": 4, "disagree": 0, "too_close_to_tell": 2}}, "r²SCAN+rVV10 against r²SCAN": {"on_each_member's_sign": {"agree": 4, "disagree": 0}, "on_each_pair's_order": {"agree": 6, "disagree": 0}, "mean_difference": 0.188, "mean_absolute_difference_as_percent_of_the_mean_size": 3.4, "mean_absolute_difference_in_changes_between_members_as_percent_of_their_mean_size": 11.1}, "PBEsol against r²SCAN": {"on_each_member's_sign": {"agree": 4, "disagree": 0}, "on_each_pair's_order": {"agree": 5, "disagree": 0, "too_close_to_tell": 1}, "mean_difference": 0.25, "mean_absolute_difference_as_percent_of_the_mean_size": 4.6, "mean_absolute_difference_in_changes_between_members_as_percent_of_their_mean_size": 18.4}, "RPBE against r²SCAN": {"on_each_member's_sign": {"agree": 4, "disagree": 0}, "on_each_pair's_order": {"agree": 5, "disagree": 0, "too_close_to_tell": 1}, "mean_difference": -0.815, "mean_absolute_difference_as_percent_of_the_mean_size": 14.9, "mean_absolute_difference_in_changes_between_members_as_percent_of_their_mean_size": 35.7}, "HSE06 against r²SCAN": {"on_each_member's_sign": {"agree": 4, "disagree": 0}, "on_each_pair's_order": {"agree": 6, "disagree": 0}, "mean_difference": -0.045, "mean_absolute_difference_as_percent_of_the_mean_size": 0.8, "mean_absolute_difference_in_changes_between_members_as_percent_of_their_mean_size": 5.8}}}]}